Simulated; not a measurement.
{"formula": "Tl2CrV2Se6", "space_group": "C2/m", "property": "magnetic ground state among collinear orders", "method": {"name": "r²SCAN", "program": "dft", "known_error": "On metals of V to Ni other than oxides and halides in our tests, it told rightly whether a magnet has a net moment or is an antiferromagnet in 82 of 96, made strong magnets' net moments 14% too large on average, and gave moments to 13 of 22 that have no magnetic order. Its competing phases and elements may have used any of our builds. Put on one zero, their energies agreed within 0.13 meV per atom in nine of ten, but about one magnetic run in fifty ended in another state."}, "notes": ["The moments are spins alone, and a site's is that within a sphere whose radius is about 0.4 of its atom's shortest bond.", "A label such as Se1 counts that element's sites, in the structure's order.", "The values with spin–orbit coupling rest on a further run, with no atom moved and the spins started along c. All the others leave it out.", "The polarisation is averaged over about 0.1 eV.", "Moments that are too large can reverse the polarisation's sign, as they do in iron.", "In our tests r²SCAN made most magnetic metals' net moments too large, a few by over half. A weak moment can be several times too large, and even a large one may not be real.", "Without a U, r²SCAN can turn an insulating sulfide or selenide with moments into a metal, as r²SCAN did GaV₄S₈ in our tests, though most such metals had no gap in HSE06 either."], "caution": "Some of these results are doubtful; see the notes after them.", "values": {"magnetic_order": "ferromagnetic", "kind_of_order_is_decided_in_this_method": false, "net_moment_μB_per_formula_unit": 6.06, "magnetisation_T": 0.26, "site_moments_μB": {"Cr": 2.91, "V": 1.72, "Se1": -0.12, "Se2": -0.15}, "spin_polarisation_at_fermi_level_percent": 84, "with_spin_orbit": {"sizes_of_spin_moments_μB": {"Cr": 2.91, "V": 1.72}, "net_spin_moment_μB_per_formula_unit": 6.07}, "without_it_on_the_same_k_points": {"sizes_of_spin_moments_μB": {"Cr": 2.91, "V": 1.72}, "net_spin_moment_μB_per_formula_unit": 6.05}, "list_of_orders": [{"order": "parallel spins", "energy_meV_per_magnetic_atom": 0}, {"order": "spins opposed in none of the V–V pairs at 3.48 Å, none of the Cr–V pairs at 3.56 Å and all of the V–V pairs at 7.86 Å", "energy_meV_per_magnetic_atom": 2.6}, {"order": "spins opposed in none of the V–V pairs at 3.48 Å, all of the Cr–V pairs at 3.56 Å and all of the V–V pairs at 7.86 Å", "energy_meV_per_magnetic_atom": 41}, {"order": "Cr opposed to V (spins opposed in none of the V–V pairs at 3.48 Å, all of the Cr–V pairs at 3.56 Å and none of the V–V pairs at 7.86 Å)", "energy_meV_per_magnetic_atom": 43}, {"order": "spins opposed in all of the V–V pairs at 3.48 Å, all of the Cr–V pairs at 3.56 Å and all of the V–V pairs at 7.86 Å", "energy_meV_per_magnetic_atom": 72}]}, "structure": {"cell": {"a": 6.258, "b": 11.172, "c": 8.044, "beta": 107.34}, "sites": [["Tl", "4g", 0, 0.1586, 0], ["Cr", "2c", 0, 0, 0.5], ["V", "4h", 0, 0.3183, 0.5], ["Se", "4i", 0.2718, 0, 0.3252], ["Se", "8j", 0.2394, 0.162, 0.6901]], "relaxed_in": "r²SCAN", "starting_structure": "a calculated one from the Alexandria database"}, "ground_state": {"method": "r²SCAN", "program": "dft", "energy_above_hull_meV_per_atom": 37}, "notes_on_the_results": {"notes": ["By their coarse meshes of k-points, the list's energies can be several meV off.", "The magnetic order is undecided, since the lowest states are too close to rank with confidence. One of them has opposed spins and no net moment, and the values are for another.", "This is the lowest state found from 14 collinear starts. The list's distances and energies, per Cr or V atom, are from rougher runs with fewer k-points, on the structure relaxed from parallel spins. With the two compared states relaxed and with the full k-points, the best other state lies 1.5 meV per Cr or V atom higher. The list leaves out further states, from +53 up.", "It isn't a half-metal: the minority spin has a gap of 0.98 eV, but the Fermi level lies 0.20 eV below it."]}}